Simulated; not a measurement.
{"formula": "Nb5Ga3", "space_group": "I4/mcm", "property": "relaxed structure and ground state", "method": {"name": "revPBE", "program": "dft", "in_general": "The crystal is relaxed with density functional theory in a plane-wave PAW code, using revPBE, a GGA functional, with spin. DFT starts from a learned potential's guess (PET-MAD or PET-OMat) where that lies near the starting structure, and from the starting structure too where the guess goes far. A few collinear magnetic orders are tried wherever a moment survives, and the relaxation keeps the starting symmetry unless such an order lowers it. All this is at 0 K, for perfectly ordered crystals, without zero-point energy, spin–orbit coupling, a Hubbard U or long-range dispersion forces."}, "structure": {"cell": {"a": 10.401, "c": 5.102}, "sites": [["Nb", "4b", 0, 0.5, 0.25], ["Nb", "16k", 0.0757, 0.2214, 0], ["Ga", "4a", 0, 0, 0.25], ["Ga", "8h", 0.1655, 0.6655, 0]], "relaxed_in": "revPBE", "starting_structure": "a calculated one from the Alexandria database", "before_relaxation": {"space_group": "I4/mcm", "cell": {"a": 10.311, "c": 5.068}, "sites": [["Nb", "4b", 0, 0.5, 0.25], ["Nb", "16k", 0.0754, 0.2207, 0], ["Ga", "4a", 0, 0, 0.25], ["Ga", "8h", 0.1652, 0.6652, 0]]}}, "values": {"volume_Å3_per_atom": 17.25, "density_g_per_cm3": 8.11, "formation_energy_eV_per_atom": -0.326, "band_gap_eV": 0.0, "magnetic_order": "none"}, "notes_on_the_results": {"notes": ["Relaxed Nb₅Ga₃: space group I4/mcm, 16 atoms in the primitive cell, 17.25 Å³ per atom, 8.11 g/cm³", "Neighbours: Nb1 has 10 Nb (2 at 2.55 and 8 at 3.26 Å) and 4 Ga at 2.75 Å. Nb2 has 6 Ga (3 at 2.75, 1 at 2.77 and 2 at 2.96 Å) and 9 Nb at 2.98 to 3.44 Å. Ga1 has 2 Ga at 2.55 Å and 8 Nb at 2.75 Å. Ga2 has 10 Nb (4 at 2.75, 2 at 2.77 and 4 at 2.96 Å).", "Formation energy: −0.326 eV per atom, from bcc Nb (space group Im-3m) and α-Ga (space group Cmce).", "Magnetism: no moments. No lower state came from starting with parallel or opposed spins.", "Band gap (revPBE): none, so it is a metal. The density of states at the Fermi level, averaged over about 0.1 eV, is 0.62 per eV per atom."]}, "run_times": {"this_calculation": ["The learned potential PET-MAD, first guess at the structure, which DFT may not use (16 atoms): 9 s on 4 vCPUs (Intel Xeon).", "revPBE single point, 9 runs (16 atoms): from 8 s (160 k-points, light settings) to 22 s (160 k-points, spin-polarised, light settings) on 4 vCPUs (AMD EPYC), summing to 2.1 min.", "revPBE single point, 2 runs (32 atoms, 80 k-points, spin-polarised, light settings): 12 to 21 s each on 16 vCPUs (AMD EPYC).", "revPBE relaxation (16 atoms, 160 k-points, 6 steps): 10 s on 16 vCPUs (AMD EPYC).", "revPBE single point with band energies (16 atoms, 160 k-points, bands at 129 k-points): 15 s on 16 vCPUs (Intel Xeon).", "Together these used 25 vCPU-minutes."]}}